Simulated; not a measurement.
{"property": "binding energies and charge levels of a defect pair", "host": "crystalline InGaZnO₄, with Ga and Zn ordered in rows", "formula": "InGaZnO4", "space_group": "P2/m", "defect": "F on a site of O next to F on a site of O", "symbol": "F_O–F_O", "method": "The defects' values and the gaps are calculated by DFT, and not measured. The main ones are the hybrid HSE06's, with PBE0's and r²SCAN's beside them where those were obtained. The program is the DFT code, a plane-wave PAW code, at 420 eV, with one mean-value k-point in each supercell. In every functional the cell is held at r²SCAN's lattice, and the host's sites and the distances between them are r²SCAN's. At each charge r²SCAN relaxed many starts in the small cell (sites, bonds made or broken, spins and random moves), and the best of those in the main cell. HSE06 then relaxed the best few at the charges that might be stable, with further starts where a carrier might settle on one atom. PBE0, whose gap is wider, relaxed HSE06's lowest states again. Charged cells have Kumagai and Oba's correction (Phys. Rev. B 89, 195205), by our own code, with the static permittivity. Band edges are the perfect crystal's in the same functional, a hybrid's from a coarse mesh plus r²SCAN's change to a fine one, and they aren't shifted to the measured gap. As a check of the size, r²SCAN's lowest structures were relaxed again in the large cell. There is no spin–orbit coupling, dispersion term or vibrational energy. Each run's spin is collinear and fixed. Open shells with no net spin were tried only on dangling bonds in a covalent crystal, or where some moments had turned over by themselves. Holes on separate anions were mostly tried only with parallel spins, so their net spin is undecided.", "known_error": "Against 60 measured levels of pairs, most of them in Si and none a deep one in an oxide, this method's HSE06 missed by 0.09 eV on average and by at most 0.42, so close levels or spins may be in the wrong order, and 14 of the 60 came out metastable or at or beyond a band's edge. Against 18 measured binding energies HSE06 missed by 0.21 eV on average and by at most 0.74, nearly always binding too strongly. Other functionals' values weren't checked against measurements. Levels in wide-gap oxides and nitrides are probably less sure, since they move with the share of exact exchange. The large cell moved about 95% of r²SCAN's levels and bindings by 0.09 eV or less, though it tends to move a layered host's further. Searching 61 defects again, with three times the random moves, found a lower state in HSE06 for 5 of them, by 0.2 to 0.5 eV, and at 7 of 183 stable charges.", "definitions": "The two parts are nearest neighbours of their kinds of site, and an interstitial lies beside its partner or on an atom beside it. A binding energy is the separate parts' energy less the pair's, so it's positive where they attract. At a fixed charge the parts share it in the cheapest way that their counted states allow, which may leave a hole (h⁺) or an electron (e⁻) to the crystal. At a given Fermi level each has its own stable charge, and electrons come and go at that level. A neutral defect is the lowest of its neutral state and its charged ones with their carriers given to the crystal, at the band's edge or self-trapped. Each charge has the lowest sites, shape and spin that were found for it, so a level may join states on unlike sites. Levels are thermodynamic. Stable charges, structures and unlabelled values are HSE06's. A level at or just beyond an edge is of a localised state, and may lie inside the real gap, above all where HSE06's is too narrow. Another functional's values are for the same charges, from its own valence band, and may lie outside its own gap. They're left out where no such state was obtained in it, or its lowest isn't counted. A state isn't counted if a carrier has over 30% of its weight spread on the far half of the atoms, so shallow, hydrogen-like levels are missing, and such a donor or acceptor shows as charged across the gap. Nor is one in which the host breaks down at an extreme charge, by joining its anions with more holes than the parts bring or by further atoms leaving their sites, though most that have a milder charge's shape do count, as do most pairs with v_O at +2. Such states weren't searched in full. A state's energy is its cell's less the perfect cell's, with its electrons exchanged at the valence band's top and no reservoir for its atoms. Its nearest atoms are in Å from its middle. An atom's moment is the spin in its share of the cell, which can be a neighbour's dangling bond's. A small v is a vacancy.", "notes_with_values_in_HSE06_unless_they_name_another_method": [], "band_gap_eV": {"HSE06": 2.98, "PBE0": 3.68, "r2SCAN": 1.78}, "binding_energies": {"at_fixed_charge": [{"reaction": "F_O(+1) + F_O(+1) → F_O–F_O(+2)", "binding_eV": {"HSE06": -0.25, "PBE0": -0.25, "r2SCAN": -0.3, "r2SCAN_in_the_large_cell": -0.31}}], "by_fermi_level_in_HSE06": [{"fermi_level": "the valence band's top", "reaction": "F_O(+1) + F_O(+1) → F_O–F_O(+2)", "binding_eV": {"HSE06": -0.25}}, {"fermi_level": "mid-gap", "reaction": "F_O(+1) + F_O(+1) → F_O–F_O(+2)", "binding_eV": {"HSE06": -0.25}}, {"fermi_level": "the conduction band's bottom", "reaction": "F_O(+1) + F_O(+1) → F_O–F_O(+2)", "binding_eV": {"HSE06": -0.25}}], "between_neutral_defects_in_HSE06": {"binding_eV": {"HSE06": -0.25}, "with_their_carriers_in_the_crystal": ["F_O–F_O(+2)", "F_O(+1)"]}, "further_apart_in_r2SCAN": {"charge": 2, "about": "Some pairings beyond nearest neighbours, on the nearest pair's kinds of site, each relaxed once at its spin, with no search. A negative energy means that it's bound more strongly.", "pairings": [{"sites_apart_Å": 4.42, "energy_above_the_nearest_pair_eV": {"r2SCAN": 0.09}}, {"sites_apart_Å": 4.47, "energy_above_the_nearest_pair_eV": {"r2SCAN": 0.06}}]}}, "stable_charges_in_HSE06": [2], "charge_transition_levels": [], "parts_alone": {"F_O": {"stable_charges_in_HSE06": [1], "charge_transition_levels": []}}, "states": [{"method": "HSE06", "charge": 2, "stable_for_fermi_levels_eV": [0.0, 2.98], "net_spin_μB": 0, "structure": "One F lies on a 4-fold site of O, with 1 Ga at 2.19 Å, 3 In at 2.35 to 2.39 Å and 4 O at 2.79 to 2.82 Å. One F lies on a 4-fold site of O, with 1 Ga at 2.19 Å, 3 In at 2.34 to 2.39 Å and 4 O at 2.78 to 2.82 Å. Those two atoms are 3.23 Å apart.", "energy_eV": {"HSE06": -487.659}, "of_which_Kumagai_Oba_correction_eV": 0.473, "nearest_atoms": ["F -0.81 1.40 0.00", "F 0.81 -1.40 0.00", "Ga -0.86 1.39 2.19", "Ga 0.78 -1.44 2.19", "In 2.53 -2.45 -1.20", "In 0.87 0.51 -1.38", "In -0.86 3.42 -1.20", "In -0.96 -2.45 -1.22", "In -2.60 0.40 -1.23", "O 0.73 0.42 2.11", "O -0.82 -0.47 -2.07", "O -0.89 3.24 2.12", "O 2.36 -2.40 2.12", "O 0.80 -3.29 -2.09", "O -2.46 2.34 -2.09", "O -2.44 0.47 2.21", "O -0.81 -2.35 2.22", "O 2.48 -0.54 -2.24", "O 0.77 2.44 -2.24"], "next_state_found": {"method": "HSE06", "higher_by_eV": {"HSE06": 0.03}, "net_spin_μB": 0, "structure": "One F lies on a 4-fold site of O, with 1 Ga at 2.20 Å, 3 In at 2.32 to 2.41 Å and 3 O at 2.78 to 2.82 Å. One F lies on a 4-fold site of O, with 1 Zn at 2.18 Å, 3 In at 2.27 to 2.32 Å and 2 O at 2.77 to 2.78 Å. Those two atoms are 3.19 Å apart."}}], "search": {"charges_tried": [0, 1, 2], "r2SCAN_relaxations_in_the_small_cell": 188, "r2SCAN_relaxations_in_the_main_cell": 8, "HSE06_relaxations": 3}, "host_crystal": {"lattice": "relaxed in r²SCAN", "primitive_cell_Å": ["6.6339 0.0247 0.0277", "-1.6478 2.8541 0.0000", "1.6985 0.9806 8.6079"], "atoms_Å": ["Ga 1.6543 2.8578 0.0470", "In 1.6927 2.8800 5.5759", "Ga 0.0327 1.9216 2.4968", "O 1.6350 2.8467 2.2002", "O 0.0520 1.9327 0.3436", "O 6.6606 1.9428 4.4664", "O 5.0066 0.9878 6.7130", "Zn 1.6929 0.9774 8.5639", "In 5.0097 2.8923 5.5897", "Zn 3.3403 1.9285 2.5878", "O 5.0529 2.9173 2.3209", "O 3.2680 1.8868 0.2505", "O 3.3670 1.9440 4.5695", "O 1.6662 0.9620 6.5822"], "static_permittivity_in_r2SCAN_xx_yy_zz": [9.2, 9.1, 17.2], "supercells": {"small": {"atoms": 84, "nearest_image_Å": 9.9}, "main": {"atoms": 168, "nearest_image_Å": 13.2, "matrix": [[-2, -3, 1], [0, 3, -1], [-1, -3, -1]], "k_point": [0.147, 0.187, -0.292]}, "large": {"atoms": 336, "nearest_image_Å": 17.3}}}, "run_times": ["search of many r²SCAN relaxations, four at a time, in the small cell, 5 runs (84 atoms): 358 to 1,221 s each on 16 vCPUs (AMD EPYC).", "r²SCAN relaxation, in the main cell, 11 runs: 77 to 154 s each on 8 vCPUs (AMD EPYC, Intel Xeon).", "HSE06 band edges, in the primitive cell (14 atoms): 20 s on 32 vCPUs (AMD EPYC).", "r²SCAN band edges, in the primitive cell, 2 runs (14 atoms): 8 to 75 s each on 32 vCPUs (AMD EPYC).", "HSE06 relaxation, in the main cell, 4 runs: 7 s each on one H100.", "r²SCAN relaxation, in the large cell: 64 s on 32 vCPUs (AMD EPYC).", "r²SCAN relaxation, in the large cell: 7 s on one H100.", "PBE0 relaxation, in the main cell, 2 runs: 7 s each on one H100.", "PBE0 band edges, in the primitive cell (14 atoms): 19 s on 32 vCPUs (AMD EPYC)."]}